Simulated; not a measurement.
{"formula": "Tl2SmTbS4", "space_group": "P2/m", "property": "effective masses", "method": {"name": "r²SCAN+rVV10 without spin–orbit coupling or phonons, as the bare bands' conductivity masses, averaged over each edge's carriers at 300 K", "program": "Our DFT code and BoltzTraP2 26.3.1", "known_error": "We have no test with 4f electrons in the core, and in our tests against HSE06 with spin–orbit coupling, r²SCAN's mean masses were 8% off for the electrons of 12 semiconductors and 13% off for the holes of nine, which were mostly too light."}, "notes": ["A carrier's mass is the harmonic mean over directions.", "The distance to the next band is the least at one k-point, among the states within 0.1 eV of the edge.", "Spin–orbit coupling on its heavy atoms can change the masses markedly.", "Real 4f levels, which are left out, can lie within the gap, and then take the place of a band edge.", "Coordinates of k are in the reciprocal axes of the conventional cell.", "The remaining notes are on the crystal's structure and ground state.", "Sm and Tb are calculated as trivalent, with their 4f electrons held in the core, so those moments and levels are left out. Their PAW files are pslibrary's, regenerated with an added f projector that was set by agreement with VASP.", "Sm's empty 4f level may really lie below the conduction band, and narrow the gap.", "The gap in r²SCAN+rVV10 is typically 20 to 30% too narrow, by our tests.", "The ground state's values with spin–orbit coupling are our DFT code's without it, plus the changes that VASP finds in r²SCAN, since our DFT code can't add it with our PAW files that hold 4f electrons in the core."], "structure": {"cell": {"a": 7.004, "b": 4.043, "c": 7.806, "beta": 107.4}, "sites": [["Tl", "1a", 0, 0, 0], ["Tl", "1e", 0.5, 0.5, 0], ["Sm", "1f", 0, 0.5, 0.5], ["Tb", "1g", 0.5, 0, 0.5], ["S", "2m", 0.2386, 0, 0.7037], ["S", "2n", 0.27, 0.5, 0.2981]], "relaxed_in": "r²SCAN+rVV10", "starting_structure": "a calculated one from the Alexandria database"}, "values": {"electron_mass_mₑ": 1.0, "electron_masses_by_direction_mₑ": {"along a": 0.67, "along b": 0.84, "normal to the ab plane": 5.1}, "electron_density_of_states_mass_mₑ": 2.0, "effective_density_of_conduction_states_at_300_K_per_cm3": 7.2e+19, "conduction_bottom_at": "zone-boundary point k = (0.5, 0.5, −0.5)", "distance_to_the_next_conduction_band_eV": 0.03, "hole_mass_mₑ": 0.36, "hole_masses_by_direction_mₑ": {"normal to the ab plane": 0.21, "along b": 0.55, "along a": 0.55}, "hole_density_of_states_mass_mₑ": 0.39, "effective_density_of_valence_states_at_300_K_per_cm3": 6e+18, "valence_top_at": "zone-boundary point k = (0, 0, 0.5)", "distance_to_the_next_valence_band_eV": 0.73}, "ground_state": {"method": "r²SCAN+rVV10", "program": "our DFT code", "energy_above_hull_meV_per_atom": 1, "magnetic_order_without_4f_moments": "none"}, "run_times": {"this_property": ["Our DFT code, r²SCAN+rVV10 single point with band energies (8 atoms, 48 k-points, bands at 75 k-points): 12 s on 4 vCPUs (Intel Xeon).", "Our DFT code, r²SCAN+rVV10 single point with band energies, 4 runs (8 atoms, 48 k-points): from 11 s (bands at 259 k-points) to 17 s (bands at 280 k-points) on 16 vCPUs (Intel Xeon), summing to 56 s.", "BoltzTraP2, band interpolation and Boltzmann transport (8 atoms, 5 bands, 574 irreducible k-points): 6 s on 4 vCPUs (AMD EPYC).", "Together these used 16 vCPU-minutes."]}}